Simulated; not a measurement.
{"formula": "HfCo2Si2", "space_group": "I4/mmm", "property": "phonon-limited electrical resistivity", "method": {"name": "Harmonic phonons and their coupling to the electrons by linear response in r²SCAN, without spin–orbit coupling, and then the Boltzmann equation, whose result our own script scales to the converged plasma energy", "program": "dft", "known_error": "In our tests it gave 0.35 to 1.6 times the measured resistivities of 37 compounds, and typically 0.85 times."}, "notes": ["The mesh of phonons stands for a supercell 11 Å wide. The electrons' smearing of 0.4 eV, with which the phonons were calculated, can hide a weak charge-density wave. For the sums over the Fermi surface, the phonons and their coupling were interpolated onto a much denser mesh.", "The resistivity that is given without an axis is the inverse of the conductivity's mean over directions, the mean free path is a mean too, and the plasma energy a root mean square.", "In our tests on 20 superconductors, λ in r²SCAN was typically 1.5 times the value inferred from experiment."], "caution": "Some of these results are doubtful; see the notes after them.", "structure": {"cell": {"a": 3.7, "c": 9.545}, "sites": [["Hf", "2a", 0, 0, 0], ["Co", "4d", 0, 0.5, 0.25], ["Si", "4e", 0, 0, 0.3782]], "relaxed_in": "r²SCAN", "starting_structure": "a calculated one from the Materials Project"}, "values": {"resistivity_300K_microohm_cm": 12, "resistivity_by_axis_300K_microohm_cm": {"a": 18, "c": 7.5}, "resistivity_rise_300K_percent_per_K": 0.39, "resistivity_77K_microohm_cm": 1.7, "resistivity_of_8nm_wire_along_best_of_three_axes_300K_microohm_cm": 16, "current_weighted_mean_free_path_300K_nm": 11, "drude_lifetime_300K_fs": 19, "electronic_thermal_conductivity_by_wiedemann_franz_300K_W_per_m_K": 60, "plasma_energy_eV": 4.5, "plasma_energy_by_axis_eV": {"a": 3.8, "c": 5.7}, "root_mean_square_fermi_speed_1e6_m_per_s": 0.51, "states_of_both_spins_at_fermi_level_per_eV_per_atom": 0.4, "electron_phonon_coupling_lambda": 0.22, "transport_electron_phonon_coupling": 0.24, "phonon_energy_below_which_half_of_the_transport_coupling_lies_meV": 19, "phonon_energy_below_which_half_of_the_resistivity_at_77K_lies_meV": 14}, "ground_state": {"method": "r²SCAN", "program": "dft", "energy_above_hull_meV_per_atom": 0, "magnetic_order": "none"}, "notes_on_the_results": {"notes": ["In μΩ cm, the resistivity is 1207 times the transport coupling, λ_tr, over the square of the plasma energy in eV, times 0.91 for how fully 300 K excites the phonons, and times 0.96 for the rest: the current favours the states that scatter least, and the bands change within kT of the Fermi level. The rise with temperature and the value at 77 K are by Ziman's formula, which at 77 K lay 10 to 80% above the full Boltzmann equation in our tests.", "The wire is a square one along c, the best of three directions at right angles, whose walls scatter every electron diffusely. Wires in other directions may differ: in our two tests on cubic metals, they gave up to 7% more in NiAl, and about twice as much in ReO₃.", "The mean free path isn't scaled to the converged plasma energy, and its convergence with the mesh for the Fermi surface wasn't checked. With an eighth of the points on the mesh for the Fermi surface, the resistivity comes out 2% lower, and changes by up to 2% along single directions, and the wire's differs by 1%. The full mesh's density of states is within 3% of the converged one. The phonons' own mesh wasn't refined. The phonons were calculated directly at none of the wavevectors that would double the primitive cell, so an instability there could be missed."]}, "run_times": {"this_property": ["r²SCAN single point, 2 runs (5 atoms): 4 s (147 k-points) and 11 s (1,600 k-points) on 4 vCPUs (Intel Xeon).", "r²SCAN relaxation (5 atoms, 576 k-points, 3 steps): 16 s on 4 vCPUs (Intel Xeon).", "r²SCAN DFPT electron–phonon coupling with its ground state, Boltzmann resistivity and Eliashberg equations (5 atoms, 9×9×9 k-mesh, 3×3×3 q-mesh, 22×22×22 fine k- and q-mesh): 12 min on 60 vCPUs (Intel Xeon).", "Together these used 12 vCPU-hours."]}}